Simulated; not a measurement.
{"formula": "C19H14O4", "space_group": "P-1", "property": "spin–orbit splittings at the band edges", "method": {"name": "r²SCAN with spin–orbit coupling", "program": "dft", "known_error": "In our tests on 11 semiconductors with no atom heavier than tellurium, r²SCAN's split-off energies were typically 5% under the measured ones (in Carrier and Wei, arXiv:cond-mat/0403409), while its gaps are usually too narrow, and its spin splittings have had only one test against measurement (Sakano et al., arXiv:1205.3005)."}, "notes": ["The bands, and so the gap, were made self-consistent with spin–orbit coupling, with no atom moved.", "The crystal has an inversion, which with time reversal keeps every level twofold, so no band's spins are split.", "Coordinates of k are in the reciprocal axes of the conventional cell.", "The remaining notes are on the crystal's structure and ground state.", "In a crystal of molecules, the gap in r²SCAN+rVV10 was typically 35 to 45% narrower than by G₀W₀ in our tests."], "structure": {"cell": {"a": 8.363, "b": 9.178, "c": 9.831, "alpha": 85.51, "beta": 81.93, "gamma": 66.48}, "sites": [["C", "2i", 0.015, 0.1602, 0.2891], ["C", "2i", 0.0356, 0.3001, 0.524], ["C", "2i", 0.0932, 0.7586, 0.4763], ["C", "2i", 0.1049, 0.8287, 0.5939], ["C", "2i", 0.142, 0.222, 0.2888], ["C", "2i", 0.1526, 0.2917, 0.406], ["C", "2i", 0.2003, 0.5168, 0.9378], ["C", "2i", 0.2251, 0.4217, 0.828], ["C", "2i", 0.2514, 0.7156, 0.059], ["C", "2i", 0.2534, 0.8777, 0.5926], ["C", "2i", 0.2535, 0.9748, 0.7086], ["C", "2i", 0.2873, 0.6197, 0.9357], ["C", "2i", 0.3192, 0.9434, 0.9591], ["C", "2i", 0.3583, 0.8139, 0.0687], ["C", "2i", 0.3452, 0.4231, 0.7145], ["C", "2i", 0.3805, 0.8884, 0.8158], ["C", "2i", 0.4026, 0.6236, 0.8181], ["C", "2i", 0.4162, 1.0029, 0.712], ["C", "2i", 0.4354, 0.5217, 0.7106], ["H", "2i", 0.008, 0.1077, 0.1964], ["H", "2i", 0.0433, 0.3538, 0.6159], ["H", "2i", 0.114, 0.5138, 0.03], ["H", "2i", 0.1284, 0.0617, 0.7522], ["H", "2i", 0.1852, 0.7518, 0.3855], ["H", "2i", 0.155, 0.344, 0.8327], ["H", "2i", 0.2316, 0.2159, 0.1965], ["H", "2i", 0.2525, 0.3392, 0.4047], ["H", "2i", 0.3256, 0.8655, 0.17], ["H", "2i", 0.3707, 0.3466, 0.6286], ["H", "2i", 0.4049, 0.1133, 0.7522], ["H", "2i", 0.4981, 0.7366, 0.0502], ["H", "2i", 0.4734, 0.4735, 0.3779], ["H", "2i", 0.4806, 0.0484, 0.3708], ["O", "2i", 0.1379, 0.7174, 0.1523], ["O", "2i", 0.2409, 0.0835, 0.9846], ["O", "2i", 0.3772, 0.836, 0.5016], ["O", "2i", 0.4878, 0.7261, 0.8007]], "relaxed_in": "r²SCAN+rVV10", "starting_structure": "a measured one from the Crystallography Open Database"}, "values": {"r²SCAN_gap_without_the_coupling_eV": 2.88, "r²SCAN_gap_with_the_coupling_eV": 2.88, "valence_top_at": "near k = (0.04, 0.29, 0.25)", "conduction_bottom_at": "zone-boundary point k = (0, 0.5, 0.5)", "valence_spin_splitting_meV": 0, "valence_spin_splitting_coefficient_α_eV_Å": 0, "conduction_spin_splitting_meV": 0, "conduction_spin_splitting_coefficient_α_eV_Å": 0}, "ground_state": {"method": "r²SCAN+rVV10", "program": "dft", "energy_above_hull_meV_per_atom": 253, "magnetic_order": "none"}, "notes_on_the_results": {"notes": ["Without the coupling, neither edge is a threefold level that lies clear of the other bands, so no split-off energy is given.", "The remaining notes are on the crystal's structure and ground state.", "Its volume ends 8% smaller than in the measured structure from which it began. The calculation leaves out thermal and zero-point expansion."]}, "run_times": {"this_property": ["r²SCAN single point, 2 runs (74 atoms): 15 s (18 k-points) and 44 s (64 k-points) on 16 vCPUs (Intel Xeon).", "r²SCAN single point with band energies, 2 runs (74 atoms, 18 k-points): 21 s (bands at 22 k-points) and 47 s (bands at 95 k-points) on 16 vCPUs.", "r²SCAN+SOC single point with band energies (74 atoms, 18 k-points, with a search for the band edges over many further k-points): 26 s on 16 vCPUs (Intel Xeon).", "Together these used 41 vCPU-minutes."]}}